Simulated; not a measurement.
{"formula": "Y2Au3Si", "space_group": "Fmmm", "property": "optical response and colour of a metal", "method": {"name": "r²SCAN", "program": "dft", "known_error": "In our tests on 21 metals, its reflectance near 633 nm missed the measured one by 4 percentage points in the median, but by 19 to 28 in copper, TiN and AuAl₂, and in an earlier test by 38 in VN."}, "notes": ["The spectrum is that of independent particles, without local fields or spin–orbit coupling. The free electrons' damping isn't calculated, but taken as 0.1 eV. The transitions between bands are smeared by 0.1 eV, and their lifetimes, which would smooth peaks and dips, are left out.", "A reflectance is a flat surface's at normal incidence, and the colour is that of its mirror reflection in daylight. They and ε are means over polarisations. The film is free-standing and has that mean ε, and the sunlight is AM1.5G. The sphere is far smaller than the wavelength, and a value for a range is a mean over photon energy.", "r²SCAN puts the filled d bands of Au too high, so any transitions from them begin too low, in a true metal by some tenths of an eV.", "The lowest plasmon is taken as the first energy at which ε₁ rises through zero with an ε₂ under 2, or under 5 if that zero is sharp. The strongest peak of energy loss can lie far higher. Over 8 eV ε₁ often grazes zero, so the plasmon can be many eV wide, and another zero could have counted. Its energy hasn't been tested against measurement."], "structure": {"cell": {"a": 7.214, "b": 8.973, "c": 15.611}, "sites": [["Y", "8f", 0.25, 0.25, 0.25], ["Y", "8g", 0.2395, 0, 0], ["Au", "8i", 0, 0, 0.176], ["Au", "16m", 0, 0.2366, 0.4128], ["Si", "8i", 0, 0, 0.3351]], "relaxed_in": "r²SCAN", "starting_structure": "a guess, made by putting other elements into a known structure and scaling its cell"}, "values": {"unscreened_plasma_energy_of_free_electrons_eV": 3.84, "least_unscreened_plasma_energy_over_polarisations_eV": 3.07, "polarisation_of_plasmon_and_onset": "along c", "lowest_plasmon_eV": 12.9, "interband_onset_eV": null, "reflectance_percent": {"450 nm": 38, "550 nm": 51, "633 nm": 56, "650 nm": 57}, "permittivity_at_633_nm": {"ε1": -5.7, "ε2": 11}, "interband_ε2": {"0.5 eV": 45, "0.75 eV": 55, "1 eV": 44, "1.25 eV": 27, "1.5 eV": 16, "2 eV": 10, "3 eV": 6.3, "5 eV": 8.8}, "plasmonic_quality_−ε1/ε2_at_633_nm": 0.51, "colour_CIELAB": {"L*": 76, "a*": 0, "b*": 13, "C*": 13}, "sunlight_absorbed_by_an_opaque_piece_percent": 40, "daylight_through_a_10_nm_film_percent": 41, "width_of_hyperbolic_range_eV": 0.0, "absorption_of_a_small_sphere_in_water_um2_per_um3": {"400 to 700 nm": 27, "700 to 1350 nm": 5.8}, "mean_interband_ε2_from_800_to_2500_nm": 38}, "ground_state": {"method": "r²SCAN", "program": "dft", "energy_above_hull_meV_per_atom": 54, "magnetic_order": "none"}, "notes_on_the_results": {"notes": ["The free electrons' plasma energy is 3.84 eV (3.1 along a, 4.0 along b and 4.3 along c). The plasmon is given for light polarised along c, where the crystal conducts best. That polarisation's ε₁ first rises through zero at 2.67 eV, but with an ε₂ of 6.5 that is too damped to count as a plasmon. The lowest zero that is sharp, or has little loss, is the plasmon at 12.90 eV.", "Up to 8 eV, the mean ε₂ of the transitions between bands has a local peak of 9.1 at 4.1 eV. For light polarised along c, the ε₂ of the transitions between bands is already over 1 at 0.3 eV, the lowest energy that is looked at, so no onset is given. A clear window, in which it stays under 1 just above the plasmon, is looked for only where the plasmon lies under 5 eV.", "At 633 nm, by axis, ε is −2.6 + 8.6i along a, −8.4 + 13i along b and −6.1 + 12i along c. Depending on the polarisation, it reflects 47% along a, 63% along b and 58% along c, a contrast of 16 points.", "Between 0.5 and 5 eV, a small sphere of it in water absorbs with its most prominent peak at 2.88 eV, where its cross-section for each volume is 35 μm² per μm³ and ε is −1.7 + 7.4i for the polarisation that absorbs most. By 5 eV that cross-section has risen further, to 53. The sphere's plasmon needs ε₁ near −3.5 and a small ε₂.", "From 4.85 eV to 5.96 eV, ε₁ is negative for one polarisation and positive for another, and that is the widest of several such stretches. But to count as hyperbolic it has to be larger in size than ε₂ in both, and no such range is 0.05 eV wide. Within that stretch it comes nearest at 5.68 eV, where ε is 0.45 + 5.5i along a, −0.92 + 9.5i along b and −0.63 + 8.2i along c."]}, "run_times": {"this_property": ["r²SCAN single point with independent-particle optics (12 atoms, 256 k-points, 177 bands, k·p interpolation between the k-points): 2.6 min on 4 vCPUs (AMD EPYC)."]}}